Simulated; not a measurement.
{"material": "amorphous Al₄₂Zn₂₈Si₂₄P₆ oxide", "family": "silicate glasses and oxynitrides", "design": {"base": "Al", "second": "P", "second_percent": 6, "third": "Si", "third_percent": 24, "fourth": "Zn", "fourth_percent": 28, "nitrogen": 0}, "nominal_atomic_percent": {"Al": 16.54, "O": 60.63, "P": 2.36, "Si": 9.45, "Zn": 11.02}, "method": "One cell of this glass, which learned potentials quenched from the melt and DFT then relaxed. One cell's values scatter about the glass's. Springs kept the hot anions from pairing. So fast a quench leaves more disorder than a real glass has, and the composition may really crystallise or unmix. VASP then calculated the cells in r²SCAN+rVV10 at one k-point, without spin. A cell counts as relaxed if no force is over 0.15 eV/Å. A learned potential proposes how the ions follow a strain or a field, and directions in which it slides are pinned. That can leave one cell's modulus a fifth too high. The moduli are Voigt's averages, an upper bound. Neighbours are counted within 1.32 times the cation's usual distance to its three nearest anions, and their means are over the cations. The mean bond length averages each kind of bond's median. The formation energy is from the elements' crystals and molecules, whose runs had their own cutoff and k-meshes, with no correction. The electrons' responses are plain r²SCAN's. The spectrum is of independent electrons on a finer mesh, with the empty bands raised by HSE06's shift. Tauc's line is fitted where α is 30,000 to 200,000 per cm, and no gap is given where it ends well below the cells' lowest transitions. The index is at 633 nm, from ε∞ in a finite field, with that spectrum's dispersion.", "check_against_measurements": {"summary": "Against measurements on dense films and bulk glasses of oxides and oxynitrides, this method's mean error, and its root-mean-square error in a change, were: density 1% low and 5% (45 cases); Young's modulus 18% low and 21% (29 cases); index 1% high and 3% (34 cases); dielectric constant κ 3% low and 37% (76 cases); Tauc gap 13% low and 23% (31 cases, and 1 with no value). Over amorphous materials of all sorts, they were 1% high and 2% for 50 bond lengths, and 1% high and 13% for 53 coordination numbers. No formation energy or thermal conductivity was compared.", "properties": {"density": {"bar": "met", "least_change_taken_as_resolved": "12%"}, "Young's modulus": {"bar": "missed, with an error in a change of 21% (23% among films), against a bar of 11% and 64% for predicting no change", "least_change_taken_as_resolved": "26%"}, "refractive index": {"bar": "missed, with an error in a change of 4.1% among films, against a bar of 3.5% and 19% for predicting no change", "least_change_taken_as_resolved": "7%"}, "dielectric constant κ": {"bar": "missed, with an error in a change of 37% (45% among films), against a bar of 15% and 90% for predicting no change", "least_change_taken_as_resolved": "57%"}, "Tauc gap": {"bar": "missed, with an error in a change of 23%, against a bar of 9% and 39% for predicting no change", "least_change_taken_as_resolved": "26%"}, "mean bond length": {"bar": "missed, with an error in a change of 2.7% among films, against a bar of 2% and 22% for predicting no change", "least_change_taken_as_resolved": "4%"}, "mean coordination number": {"bar": "missed, with an error in a change of 13% (15% among films), against a bar of 10% and 69% for predicting no change", "least_change_taken_as_resolved": "17%"}}}, "atoms_in_the_cell": {"Al": 17, "O": 62, "P": 3, "Si": 9, "Zn": 11}, "density_g_per_cm3": 3.414, "youngs_modulus_gpa": 106.002, "mean_coordination": 4.3, "mean_bond_length_angstrom": 1.786, "formation_energy_ev_per_atom": -2.726, "bulk_modulus_gpa": 89.558, "shear_modulus_gpa": 40.684, "failures": [], "structure_from_the_learned_potential": {"cubic_cell_side_angstrom": 10.706, "positions_angstrom": {"Al": [[3.883, 8.038, 1.515], [9.52, 10.374, 10.596], [5.254, 7.282, 9.322], [7.332, 1.239, 9.344], [8.264, 5.855, 9.398], [2.585, 1.432, 4.332], [6.421, 9.652, 0.398], [8.063, 2.178, 5.043], [6.894, 1.703, 2.502], [1.393, 6.061, 5.389], [10.505, 8.763, 3.888], [9.76, 2.364, 7.635], [7.526, 4.508, 6.215], [1.855, 10.195, 2.111], [3.814, 5.199, 10.366], [4.5, 5.964, 7.032], [8.17, 9.071, 5.682]], "O": [[6.282, 1.669, 5.629], [5.79, 4.721, 6.54], [9.899, 9.673, 5.285], [7.05, 8.426, 1.519], [8.374, 5.425, 7.684], [6.879, 6.772, 9.863], [0.157, 6.307, 6.768], [4.746, 4.665, 3.71], [7.962, 1.023, 3.702], [1.506, 2.598, 3.387], [9.453, 1.008, 1.053], [7.528, 3.214, 1.831], [0.333, 3.498, 10.593], [5.54, 4.622, 0.663], [4.591, 7.642, 7.707], [4.527, 6.973, 2.772], [8.693, 5.632, 5.302], [0.379, 10.153, 2.999], [8.904, 1.987, 9.088], [6.46, 2.386, 10.303], [4.596, 9.6, 1.479], [2.277, 8.508, 1.948], [10.697, 10.493, 9.291], [4.799, 10.491, 6.475], [6.163, 1.078, 8.069], [5.459, 9.062, 9.726], [0.803, 7.466, 4.457], [4.542, 6.651, 5.262], [9.912, 2.451, 4.306], [2.373, 2.206, 9.448], [7.254, 3.662, 4.522], [7.403, 6.28, 2.652], [3.353, 2.565, 5.439], [0.69, 6.512, 0.949], [8.664, 7.871, 6.809], [4.031, 1.149, 0.403], [6.304, 0.403, 1.493], [5.097, 1.978, 2.728], [10.275, 0.983, 6.787], [9.388, 7.944, 2.904], [4.179, 6.964, 0.141], [7.781, 10.404, 10.115], [7.327, 8.57, 4.258], [2.987, 4.451, 1.068], [3.198, 0.432, 2.927], [1.196, 8.029, 9.405], [2.154, 4.889, 9.382], [2.575, 5.864, 3.891], [1.095, 9.452, 7.173], [2.631, 5.548, 6.687], [0.606, 3.32, 7.897], [7.384, 10.379, 6.479], [10.484, 4.361, 2.793], [2.674, 10.307, 9.145], [0.761, 4.301, 5.102], [9.848, 6.536, 9.584], [8.14, 4.444, 10.448], [8.494, 2.982, 6.586], [4.643, 5.502, 8.842], [1.591, 0.386, 0.662], [9.992, 8.77, 0.426], [1.569, 0.354, 5.21]], "P": [[4.14, 6.061, 3.947], [0.316, 3.425, 3.897], [6.109, 0.52, 6.645]], "Si": [[0.393, 10.52, 6.135], [6.856, 3.685, 0.391], [4.607, 0.541, 1.836], [1.354, 3.463, 9.362], [1.182, 9.594, 8.781], [7.787, 7.868, 2.882], [2.67, 0.853, 10.295], [9.236, 6.405, 6.628], [10.704, 7.485, 10.553]], "Zn": [[4.443, 9.538, 8.109], [5.153, 3.364, 5.244], [4.316, 3.639, 2.1], [8.29, 4.804, 3.375], [1.427, 6.301, 8.255], [9.361, 2.69, 0.17], [2.132, 3.565, 6.501], [6.381, 6.466, 1.032], [1.347, 6.984, 2.662], [1.096, 4.62, 1.247], [9.727, 0.792, 2.904]]}}, "structure_relaxed_by_dft": {"cubic_cell_side_angstrom": 10.696, "positions_angstrom": {"Al": [[3.883, 8.035, 1.504], [9.499, 10.355, 10.584], [5.238, 7.271, 9.31], [7.326, 1.232, 9.331], [8.255, 5.853, 9.385], [2.587, 1.426, 4.323], [6.408, 9.639, 0.401], [8.062, 2.181, 5.045], [6.889, 1.701, 2.504], [1.396, 6.052, 5.386], [10.502, 8.752, 3.889], [9.749, 2.368, 7.627], [7.522, 4.514, 6.203], [1.843, 10.192, 2.1], [3.815, 5.186, 10.356], [4.49, 5.959, 7.022], [8.165, 9.072, 5.682]], "O": [[6.271, 1.673, 5.628], [5.79, 4.733, 6.533], [9.886, 9.665, 5.282], [7.056, 8.422, 1.518], [8.369, 5.423, 7.674], [6.868, 6.77, 9.845], [0.165, 6.309, 6.762], [4.753, 4.67, 3.703], [7.947, 1.02, 3.712], [1.497, 2.587, 3.386], [9.425, 0.993, 1.055], [7.523, 3.202, 1.818], [0.331, 3.483, 10.587], [5.525, 4.611, 0.657], [4.555, 7.638, 7.702], [4.514, 6.973, 2.768], [8.691, 5.641, 5.293], [0.377, 10.139, 2.998], [8.895, 1.976, 9.078], [6.452, 2.383, 10.275], [4.614, 9.588, 1.482], [2.275, 8.512, 1.923], [10.675, 10.476, 9.284], [4.792, 10.485, 6.466], [6.153, 1.077, 8.06], [5.436, 9.051, 9.722], [0.822, 7.466, 4.46], [4.534, 6.647, 5.256], [9.9, 2.443, 4.309], [2.372, 2.207, 9.421], [7.254, 3.663, 4.516], [7.391, 6.266, 2.653], [3.352, 2.562, 5.428], [0.695, 6.495, 0.957], [8.652, 7.876, 6.816], [4.032, 1.143, 0.392], [6.308, 0.412, 1.482], [5.092, 1.976, 2.728], [10.276, 0.991, 6.779], [9.383, 7.926, 2.912], [4.183, 6.947, 0.146], [7.765, 10.38, 10.092], [7.318, 8.559, 4.263], [2.98, 4.421, 1.058], [3.192, 0.434, 2.912], [1.202, 8.02, 9.41], [2.155, 4.889, 9.376], [2.579, 5.849, 3.885], [1.088, 9.433, 7.168], [2.633, 5.537, 6.675], [0.596, 3.327, 7.891], [7.373, 10.378, 6.472], [10.458, 4.344, 2.789], [2.668, 10.297, 9.135], [0.755, 4.301, 5.089], [9.839, 6.53, 9.582], [8.13, 4.445, 10.435], [8.486, 2.99, 6.582], [4.636, 5.497, 8.829], [1.582, 0.407, 0.661], [9.984, 8.764, 0.438], [1.576, 0.342, 5.199]], "P": [[4.141, 6.059, 3.94], [0.31, 3.416, 3.897], [6.099, 0.525, 6.638]], "Si": [[0.396, 10.508, 6.128], [6.843, 3.68, 0.381], [4.607, 0.54, 1.832], [1.352, 3.466, 9.352], [1.177, 9.58, 8.777], [7.779, 7.856, 2.885], [2.665, 0.859, 10.278], [9.231, 6.409, 6.625], [0.001, 7.475, 10.555]], "Zn": [[4.433, 9.53, 8.103], [5.149, 3.366, 5.243], [4.308, 3.634, 2.108], [8.308, 4.799, 3.366], [1.437, 6.306, 8.248], [9.345, 2.686, 0.179], [2.131, 3.558, 6.496], [6.376, 6.452, 1.03], [1.374, 6.972, 2.661], [1.091, 4.603, 1.255], [9.709, 0.779, 2.908]]}}, "run_times": ["melt and quench on the learned potential PET-MAD-S 1.6 (with VASP's single points, to correct its pressure), 6 runs (96 to 102 atoms): 7,246 to 8,107 s each on 4 vCPUs (AMD EPYC).", "r²SCAN+rVV10 relaxation in VASP, 6 runs (96 to 102 atoms): 468 to 2,873 s each on 16 vCPUs (AMD EPYC, Intel Xeon).", "r²SCAN response to a field in VASP, 4 runs (96 to 102 atoms): 1,093 to 1,558 s each on 16 vCPUs (AMD EPYC).", "r²SCAN+rVV10 force constants in VASP, 4 runs (96 to 102 atoms): 1,209 to 1,529 s each on 16 vCPUs (AMD EPYC, Intel Xeon).", "r²SCAN+rVV10 elastic constants in VASP, 5 runs (96 to 102 atoms): 1,695 to 2,352 s each on 16 vCPUs (AMD EPYC).", "HSE06 levels in VASP, 4 runs (96 to 102 atoms): 158 to 219 s each on 16 vCPUs (AMD EPYC).", "r²SCAN optical spectrum in VASP, 4 runs (96 to 102 atoms): 423 to 672 s each on 16 vCPUs (AMD EPYC, Intel Xeon).", "r²SCAN+rVV10 elastic constants in VASP, with no result: 1,699 s on 16 vCPUs (Intel Xeon)."]}